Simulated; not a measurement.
{"formula": "K3TlNp2Te6", "space_group": "C2/m", "property": "relaxed structure and formation energy", "method": {"name": "r²SCAN+rVV10", "program": "dft", "known_error": "On compounds of Pa to Cm in our tests, with or without rVV10, it missed over 50 measured formation enthalpies by 0.07 to 0.08 eV per atom and 147 volumes by 2.2% on average. Its competing phases and elements may have used any of our builds."}, "notes": ["A learned potential took the relaxation's first steps, and DFT finished it. No distortion of lower symmetry was looked for, except any that an order of spins or orbitals brings, so the crystal may be unstable against one.", "The values with spin–orbit coupling rest on a further run, with no atom moved and the spins started along c. All the others leave it out. With Pa to Cm we haven't tested the coupling's effect on the formation energy against measurement, and it can differ much between functionals and between programs.", "In our tests the cohesive energies of Th to Cm missed by up to 1 eV per atom.", "Without spin–orbit coupling, which lowers free atoms of Tl, Pb, Bi and Po, the cohesive energy is too high.", "A label such as K1 counts that element's sites, in the structure's order.", "The formation energy is relative to bcc K, hcp Tl, α-Np and trigonal Te.", "Our list of phases has no other structure of this formula, so none was compared.", "A partly filled 5f shell has several states in r²SCAN, and a calculation can end in one that is up to 0.1 eV per atom above the lowest, with another gap and another ranking of the magnetic orders. In our tests, r²SCAN's volumes for metals with moments on uranium, plutonium or americium ran from 6% too small to 15% too large.", "The moments on neptunium are the spins alone, without the orbital moment, which opposes the spin and is usually as large or larger. The real moments on neptunium, and their order, may be quite different, and in many such metals they vanish.", "Neptunium has no stable isotope, so this crystal is radioactive.", "DFT can miss strong correlation in the 5f bands of neptunium, so the real states at the Fermi level may be quite different.", "Its band edges weren't searched for again with spin–orbit coupling, so its gap with that may be too wide. Its two gaps alone don't show whether spin–orbit coupling has inverted the bands.", "r²SCAN+rVV10 can give a metal moments that are too large, or that the real one lacks, and can choose the wrong order."], "caution": "Some of these results are doubtful; see the notes after them.", "values": {"formation_energy_eV_per_atom": -1.143, "energy_above_hull_meV_per_atom": 36, "cohesive_energy_eV_per_atom": 3.64, "band_gap_eV": 0.0, "states_at_fermi_level_per_eV_per_atom": null, "unenhanced_sommerfeld_coefficient_mJ_per_K2_per_mol_of_atoms": null, "density_g_per_cm3": 5.87, "volume_Å3_per_atom": 36.82, "magnetic_order": "antiferromagnetic", "kind_of_order_is_decided_in_this_method": false, "net_moment_μB_per_formula_unit": 0.0, "formation_energy_with_spin_orbit_eV_per_atom": -1.119, "band_gap_with_spin_orbit_eV": 0.21, "dimensions_of_bonding": 3, "is_polar": false, "nearest_neighbours_Å": {"Np–Te": 3.09, "Tl–Te": 3.31, "K–Te": 3.39}, "neighbours": {"K1": "6 Te (2 at 3.39 and 4 at 3.58 Å) [KTe₆ octahedron, angles 79 to 101°]", "K2": "6 Te (2 at 3.45, 2 at 3.51 and 2 at 3.59 Å) [KTe₆ octahedron, angles 78 to 104°]", "Tl": "6 Te (2 at 3.31 and 4 at 3.34 Å) [TlTe₆ octahedron, angles 84 to 96°]", "Np": "6 Te at 3.09 Å [NpTe₆ octahedron, angles 83 to 94°]", "Te1": "2 Np at 3.09 Å, 1 Tl at 3.31 Å and 3 K (1 at 3.39 and 2 at 3.51 Å)", "Te2": "2 Np at 3.09 Å, 1 Tl at 3.34 Å and 3 K (1 at 3.45, 1 at 3.58 and 1 at 3.59 Å)"}, "lowest_mixture_of_other_formulas": [{"formula": "KNpTe2", "space_group": "R-3m", "share_of_atoms": 0.667, "formation_energy_eV_per_atom": -1.435, "structure_is_from": "Alexandria"}, {"formula": "K2Te3", "space_group": "Pnma", "share_of_atoms": 0.167, "formation_energy_eV_per_atom": -0.858, "structure_is_from": "the Materials Project"}, {"formula": "Tl5Te3", "space_group": "I4/mcm", "share_of_atoms": 0.133, "formation_energy_eV_per_atom": -0.338}, {"formula": "K2Te2", "space_group": "Pbam", "share_of_atoms": 0.033, "formation_energy_eV_per_atom": -1.014, "structure_is_by_analogy": true}], "energy_above_that_mixture_meV_per_atom": 36}, "structure": {"cell": {"a": 7.955, "b": 13.763, "c": 8.493, "beta": 108.15}, "sites": [["K", "2a", 0, 0, 0], ["K", "4g", 0, 0.3436, 0], ["Tl", "2d", 0, 0.5, 0.5], ["Np", "4h", 0, 0.1679, 0.5], ["Te", "4i", 0.2139, 0, 0.7119], ["Te", "8j", 0.2483, 0.1787, 0.2836]], "relaxed_in": "r²SCAN+rVV10", "before_relaxation": {"source": "a calculated one from the Alexandria database", "space_group": "C2/m", "cell": {"a": 8.079, "b": 13.986, "c": 8.517, "beta": 108.57}, "sites": [["K", "2a", 0, 0, 0], ["K", "4g", 0, 0.3448, 0], ["Tl", "2d", 0, 0.5, 0.5], ["Np", "4h", 0, 0.1678, 0.5], ["Te", "4i", 0.206, 0, 0.7067], ["Te", "8j", 0.2465, 0.1823, 0.2898]]}}, "notes_on_the_results": {"notes": ["The hull is built from a list of measured and predicted phases of these elements, in the same method. Most of those were relaxed by a learned potential and then loosely by DFT, which in a few left the potential's cell as it was. Where a further search of such a phase's structure and magnetic order ended lower and lowers the hull, that result counts.", "Through its 6 Te, Tl shares edges with 6 Np. Through its 6 Te, Np shares edges with 3 Tl and 3 Np. That count leaves out K.", "The magnetic order is undecided, since the lowest states are too close to rank with confidence.", "No value is given for the states at the Fermi level or the Sommerfeld coefficient, since the states vary too steeply with energy there for an average to describe them."]}, "run_times": {"relaxation_and_ground_state": ["The learned potential PET-OMat, first guess at the structure, which DFT may not use (12 atoms): 8 s on 4 vCPUs (Intel Xeon).", "r²SCAN+rVV10 single point (12 atoms, 3×3×3 k-mesh, spin-polarised): 76 s on 4 vCPUs (AMD EPYC).", "r²SCAN+rVV10 single point, 15 runs (spin-polarised, light settings): from 17 s (12 atoms, 84 k-points) to 9.6 min (24 atoms, 64 k-points) on 16 vCPUs, summing to 38 min.", "r²SCAN+rVV10 relaxation, 4 runs (spin-polarised): from 2.8 min (12 atoms, 192 k-points, 2 steps) to 9.7 min (24 atoms, 120 k-points, 3 steps) on 16 vCPUs (AMD EPYC), summing to 19 min.", "r²SCAN+rVV10 single point with band energies (24 atoms, 120 k-points, bands at 96 k-points, spin-polarised): 5.5 min on 16 vCPUs (AMD EPYC).", "r²SCAN+rVV10 single point with density of states (24 atoms, 30 k-points, 240-point k-mesh for the density of states, spin-polarised): 2.5 min on 16 vCPUs (AMD EPYC).", "r²SCAN+rVV10+SOC single point with density of states, with its SCF unconverged (24 atoms, 30 k-points, 240-point k-mesh for the density of states): 43 min on 16 vCPUs (AMD EPYC).", "r²SCAN+rVV10+SOC single point with density of states (24 atoms, 30 k-points, 240-point k-mesh for the density of states): 56 min on 32 vCPUs (Intel Xeon).", "r²SCAN+rVV10+SOC single point with band energies (24 atoms, 30 k-points, bands at 11 k-points): 68 min on 32 vCPUs (Intel Xeon).", "Together these used 95 vCPU-hours."]}}